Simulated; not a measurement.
{"formula": "SrPd2GaSb", "space_group": "P4/nmm", "property": "orbital make-up of the electronic states", "method": {"name": "r²SCAN, with Löwdin's projections of the states", "program": "our DFT code", "known_error": "In our tests on 61 crystals, our DFT code and VASP agreed within 0.05 eV on a centre and 1 point on a share nine times in ten, but another choice of orbitals often changes a share by 10 to 60% of itself, and typically moves a centre by 0.1 eV, or by 0.3 for an early metal's d and 0.7 for a metal's p."}, "notes": ["Our DFT code projects the states on free atoms' orbitals, made orthogonal by Löwdin's method, and our own script averages over energy, so counts and shares are approximate.", "A shell's centre is the mean energy of the middle 80% of its filled states, over all its element's atoms, and its marks are the means around their 10% and 90% points. Its count includes its share of the bonds, so a formally empty shell has one too.", "Energies are from the Fermi level, and states are counted down to −12 eV, or −17 for Ga 4s, Ga 4p, Sb 5s and Sb 5p. A shell may have gaps between its marks, so its centre is a mean and needn't be a level. Weight in a distant band can pull a mark far out, and the centre too.", "Densities of states are of both spins, and are converged to about 5%, except beside narrow peaks and in dips. Those at the Fermi level are averaged over about 0.1 eV, so beside a steep edge they take in its tail.", "The rest of the states lies in shells that aren't named, such as most elements' outer s, or in no orbital, as between the atoms. Most metals' empty p shells aren't projected on, so their neighbours' counts and shares take in part of that weight.", "The empty d shell of Sr is projected on for the shares, and not for the counts.", "The d shell of Sr is wide enough to take in part of the neighbours' states, so its weight at the Fermi level can be too high.", "These states are calculated without spin–orbit coupling, which would split Sb 5p."], "values": {"filled_shells": {"Pd 4d": {"electrons_per_atom": 9.4, "centre_eV": -3.27, "lower_mark_eV": -4.6, "upper_mark_eV": -1.7}, "Ga 4s": {"electrons_per_atom": 1.3, "centre_eV": -6.44, "lower_mark_eV": -8.4, "upper_mark_eV": -1.7}, "Ga 4p": {"electrons_per_atom": 2.2, "centre_eV": -2.72, "lower_mark_eV": -6.2, "upper_mark_eV": -0.3}, "Sb 5s": {"electrons_per_atom": 1.6, "centre_eV": -9.74, "lower_mark_eV": -10.4, "upper_mark_eV": -4.5}, "Sb 5p": {"electrons_per_atom": 3.8, "centre_eV": -3.14, "lower_mark_eV": -5.0, "upper_mark_eV": -0.4}}, "states_at_the_fermi_level_per_eV_per_atom": 0.59, "mean_states_per_eV_per_atom_in_ranges_from_the_fermi_level": {"−1.5 to 0 eV": 0.54, "−0.3 to 0 eV": 0.59, "0 to 0.3 eV": 0.46, "0 to 1.5 eV": 0.36}, "shares_at_the_fermi_level_percent": {"Pd 4d": 24, "Sb 5p": 24, "Ga 4p": 23, "Sr 4d": 20, "Ga 4s": 2, "Sb 5s": 1, "the rest": 6}, "states_at_the_fermi_level_per_eV_per_atom_of_its_element": {"Sr 4d": 0.6, "Pd 4d": 0.35, "Ga 4s": 0.051, "Ga 4p": 0.68, "Sb 5s": 0.044, "Sb 5p": 0.7}}, "structure": {"origin_choice": 2, "cell": {"a": 4.572, "c": 10.345}, "sites": [["Sr", "2c", 0.25, 0.25, 0.2484], ["Pd", "2a", 0.75, 0.25, 0], ["Pd", "2c", 0.25, 0.25, 0.6039], ["Ga", "2b", 0.75, 0.25, 0.5], ["Sb", "2c", 0.25, 0.25, 0.8608]], "relaxed_in": "r²SCAN", "starting_structure": "a calculated one from the Open Quantum Materials Database"}, "ground_state": {"method": "r²SCAN", "program": "our DFT code", "energy_above_hull_meV_per_atom": 59, "magnetic_order": "none"}, "notes_on_the_results": {"notes": ["Within 1.5 eV of the Fermi level the density of states, per eV and atom and averaged over about 0.1 eV, is highest (0.73) at −0.80 eV. It stays above half of that from −1.18 to +0.38 eV. Within 1.5 eV of the Fermi level it is lowest (0.31) at +1.45 eV."]}, "run_times": {"this_property": ["Our DFT code, r²SCAN single point with density of states, 2 runs (10 atoms, 256 k-points, 1,372-point k-mesh for the density of states): 22 s each on 16 vCPUs (AMD EPYC).", "Of these, the runs added for the analysis of the shells (methods run: r²SCAN) used 5.9 vCPU-minutes.", "Of these, the runs added for the analysis of the Fermi level (methods run: r²SCAN) used 5.9 vCPU-minutes.", "A calculation may also rest on runs that weren't added for it."]}}